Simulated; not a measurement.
{"formula": "Rb2InNpO6", "space_group": "Fm-3m", "property": "refractive index and optical absorption", "method": {"name": "r²SCAN with spin–orbit coupling, by independent particles, with the shift that would give HSE06's gap without the coupling, and without excitons, local fields or phonons", "program": "dft", "known_error": "In our tests it missed 15 measured gaps of compounds of Tl, Pb or Bi by 0.4 eV on average, mostly too low, and eight refractive indices were 4% too high."}, "notes": ["Each transition is smeared by 0.1 eV, which limits how well an onset is placed.", "The remaining notes are on the crystal's structure and ground state.", "Where empty 5f levels set the gap, that in r²SCAN can be far narrower than a hybrid functional's, and we haven't tested it against measurement.", "With spin–orbit coupling a gap in r²SCAN is usually too narrow, so it needn't be nearer the real one than the gap without."], "caution": "Some of these results are doubtful; see the notes after them.", "structure": {"cell": {"a": 8.436}, "sites": [["Rb", "8c", 0.25, 0.25, 0.25], ["In", "4a", 0, 0, 0], ["Np", "4b", 0.5, 0.5, 0.5], ["O", "24e", 0.2602, 0, 0]], "relaxed_in": "r²SCAN", "starting_structure": "a calculated one from the Alexandria database"}, "values": {"refractive_index_at_long_wavelengths": 2.11, "electronic_permittivity": 4.47, "refractive_index_at_589_nm": 2.22, "abbe_number": null, "onset_of_direct_absorption_at_1_per_μm_eV": 2.54, "onset_above_band_gap_eV": 0.1, "onset_of_direct_absorption_at_10_per_μm_eV": 3.8, "direct_absorption_at_589_nm_per_μm": 0, "efficiency_of_an_ideal_solar_cell_0.5_μm_thick_by_direct_absorption_percent": 10.8}, "ground_state": {"method": "r²SCAN", "program": "dft", "energy_above_hull_meV_per_atom": 62, "magnetic_order": "none"}, "notes_on_the_results": {"notes": ["Every transition is moved up by 1.62 eV, which without the coupling would make the least direct gap 2.81 eV, as in HSE06. The coupling narrows r²SCAN's least direct gap by 0.36 eV, to 0.83 eV, which the shift makes 2.45 eV. It narrows r²SCAN's band gap by 0.36 eV, and the same change turns the 2.79 eV in HSE06 into 2.44 eV.", "Up to 9 eV, the mean ε₂, smoothed by 0.1 eV, has 5 peaks, of which the lowest in energy and the most prominent are 0.63 at 2.9 eV, 3.9 at 4.4 eV, 7.2 at 6.3 eV and 5.4 at 7.1 eV.", "The index rises by 0.1257 from 656 to 486 nm, for an Abbe number of 9.7, which doesn't count, since the crystal absorbs at or near those wavelengths.", "Sunlight (AM1.5G) offers 7.0 mA/cm² above the band gap of 2.44 eV, of which a film 500 nm thick on a mirror, with no reflection at its front, absorbs 5.5. With only the radiative loss of a perfect absorber with that gap, a film's efficiency would be 10.8%. That is as uncertain as the absorption near the edge.", "Without the coupling, by the same functional and shift, absorption would reach 1 per μm at 3.61 eV, which is 0.82 eV above its band gap of 2.79 eV; the index at 589 nm would be 2.21; the Abbe number would be 14.7; a film's efficiency would be 1.8%.", "With an empty 5f shell, the real absorption can begin far under HSE06's gap. UO₃'s begins about 1 eV under it (Wei et al., Chem. Sci. 16, 6744, 2025), and uranyl salts absorb from 2.5 eV (Skrodzki et al., Sci. Rep. 8, 11629, 2018), though our HSE06 gives UO₂F₂ a gap of 5.0 eV. The shift exceeds the unshifted direct gap with the coupling, so the strength of the absorption near the edge is uncertain. r²SCAN misplaces the f levels of Np, so the transitions from or to them are unreliable."]}, "run_times": {"this_property": ["HSE06 single point with band energies (10 atoms, 5×5×5 k-mesh, bands at 5 k-points): 76 s on 16 vCPUs (Intel Xeon).", "r²SCAN+SOC single point with band energies (10 atoms, 4×4×4 k-mesh, with a search for the band edges over many further k-points): 30 s on 16 vCPUs (Intel Xeon).", "r²SCAN+SOC single point with independent-particle optics (10 atoms, 6×6×6 k-mesh, 30×30×30 k-mesh for the optics, 88 empty bands): 29 min on 16 vCPUs (Intel Xeon).", "r²SCAN single point with independent-particle optics (10 atoms, 6×6×6 k-mesh, 30×30×30 k-mesh for the optics, 44 empty bands): 2.4 min on 16 vCPUs (Intel Xeon).", "r²SCAN single point with independent-particle optics (10 atoms, 5×5×5 k-mesh, 44 empty bands, k·p interpolation between the k-points): 50 s on 4 vCPUs (Intel Xeon).", "Together these used 8.9 vCPU-hours."]}}